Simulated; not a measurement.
{"formula": "Sr2ScSbO6", "space_group": "P2_1/c", "property": "Seebeck coefficient against doping and temperature", "of": {"carriers": "electrons"}, "method": {"name": "Boltzmann equation at a constant relaxation time, on r²SCAN's bands with spin–orbit coupling", "program": "The DFT code and BoltzTraP2 26.3.1", "known_error": "In our only tests with gaps over 1 eV in r²SCAN, on three oxides and TiCoSb, whose gaps reach 2.2 eV, it fell short of all 14 measured coefficients, typically by a third. Our checks add no k-points between the lines that a note describes, so a value can occasionally be off by several times what they show, above all where many bands cross near an edge, as in a supercell."}, "notes": ["Each mass is that of one parabolic band with as many electrons and the same conductivity or Seebeck coefficient.", "The values without an axis are for grains of all orientations side by side. In so low a symmetry the axes are the conductivity's principal ones, which are found anew at each doping and temperature.", "While one sign of carrier conducts, the coefficient depends on how the relaxation time changes with energy, and not on its length. The second set of values has scattering in proportion to the density of states, which in doped crystals missed measurements by more, nearly always falling short, and sometimes had the wrong sign.", "The highest power factor is sought among the dopings of 10¹⁷ to 10²¹ per cm³ that give the coefficient the carriers' own sign, and leave the Fermi level within 0.5 eV of the gap.", "Doping only moves the Fermi level in the static crystal's bands, which is crude at 10²¹ per cm³. Phonon drag and polarons are left out, and whether the crystal can be so doped or so heated isn't calculated.", "The remaining notes are on the crystal's structure and ground state.", "The gap in r²SCAN is typically 20 to 30% too narrow, by our tests."], "structure": {"cell": {"a": 5.7, "b": 5.689, "c": 9.848, "beta": 125.3}, "sites": [["Sr", "4e", 0.254, 0.0167, 0.7503], ["Sc", "2a", 0, 0, 0], ["Sb", "2d", 0.5, 0, 0.5], ["O", "4e", 0.2001, 0.0074, 0.2568], ["O", "4e", 0.2641, 0.7212, 0.0296], ["O", "4e", 0.3098, 0.2333, 0.0297]], "relaxed_in": "r²SCAN", "starting_structure": "a calculated one from the Materials Project"}, "values": {"net_doping_per_cm3": [1e+18, 1e+19, 1e+20, 1e+21], "seebeck_coefficient_microvolt_per_K": {"300 K": [-487, -297, -144, -42], "600 K": [-610, -413, -227, -82], "900 K": [-672, -474, -282, -116]}, "seebeck_coefficient_with_scattering_by_density_of_states_microvolt_per_K": {"300 K": [-392, -202, -76, -17], "600 K": [-515, -320, -150, -36], "900 K": [-586, -389, -204, -59]}, "seebeck_coefficient_by_axis_microvolt_per_K": {"best conducting": {"300 K": [-485, -295, -142, -42], "600 K": [-608, -411, -226, -83], "900 K": [-672, -474, -281, -117]}, "second": {"300 K": [-487, -297, -146, -42], "600 K": [-612, -415, -228, -82], "900 K": [-674, -476, -282, -116]}, "third": {"300 K": [-490, -300, -144, -42], "600 K": [-609, -413, -227, -82], "900 K": [-672, -474, -281, -116]}}, "conductivity_over_relaxation_time_1e18_per_ohm_m_s": {"300 K": [0.043, 0.42, 4.1, 36], "600 K": [0.04, 0.4, 4.0, 35], "900 K": [0.038, 0.38, 3.7, 33]}, "conductivity_over_relaxation_time_by_axis_1e18_per_ohm_m_s": {"best conducting": {"300 K": [0.045, 0.45, 4.3, 37], "600 K": [0.042, 0.42, 4.1, 36], "900 K": [0.039, 0.39, 3.9, 34]}, "second": {"300 K": [0.041, 0.41, 4.1, 36], "600 K": [0.04, 0.4, 3.9, 35], "900 K": [0.037, 0.37, 3.7, 33]}, "third": {"300 K": [0.041, 0.41, 4.0, 35], "600 K": [0.039, 0.39, 3.8, 33], "900 K": [0.036, 0.36, 3.6, 32]}}, "fermi_level_above_the_conduction_band_bottom_eV": {"300 K": [-0.07, -0.01, 0.08, 0.28], "600 K": [-0.22, -0.09, 0.04, 0.27], "900 K": [-0.39, -0.21, -0.02, 0.25]}, "conductivity_mass_in_electron_masses": {"300 K": [0.66, 0.66, 0.68, 0.78], "600 K": [0.7, 0.7, 0.71, 0.81], "900 K": [0.75, 0.75, 0.76, 0.86]}, "seebeck_mass_in_electron_masses": {"300 K": [0.95, 0.99, 1.2, 1.4], "600 K": [1.2, 1.2, 1.3, 1.4], "900 K": [1.3, 1.3, 1.4, 1.4]}, "highest_power_factor_over_relaxation_time_1e10_W_per_m_K2_s": {"300 K": 9.1, "600 K": 26, "900 K": 45}, "doping_at_that_power_factor_per_cm3": {"300 K": 2e+20, "600 K": 4e+20, "900 K": 7e+20}, "seebeck_coefficient_at_that_power_factor_microvolt_per_K": {"300 K": -110, "600 K": -132, "900 K": -142}, "gap_of_these_bands_eV": 4.54}, "ground_state": {"method": "r²SCAN", "program": "dft", "energy_above_hull_meV_per_atom": 0, "magnetic_order": "none"}, "notes_on_the_results": {"notes": ["The bands have a gap of 4.54 eV, against a gap of 4.54 eV without spin–orbit coupling.", "Within 0.3 eV of their bottom, the conduction bands have minima at Γ (one valley) and at the zone-boundary point k = (0.5, 0.5, −0.5) (one valley, shared by 2 bands, 0.06 eV higher). Here k is in the reciprocal axes of the conventional cell. Valleys with a barrier of under 15 meV between them count as one. Where two bands cross, the interpolation can make the crossing look like a valley.", "The sums count the calculated bands' states within 1.2 eV of the band edges, with BoltzTraP2's limit on the Fermi function's argument (fd._FD_XMAX) set to 60. For the second set, our script finds the mean squared velocity at each energy in bins of 0.005 meV, on up to eight randomly shifted k-meshes.", "BoltzTraP2 interpolated the bands from 899 k-points that symmetry leaves distinct, and misses further points near the edges by about 1 meV. The crystal's lattice planes lie up to 8.0 Å apart, so each k-point near a band edge was put on a line of 12 across the zone, at right angles to those planes. As a check, the sums were repeated with lines of half as many, and with a Fourier series that is smoother from one line to the next, each time with other random shifts. That changes the given tables of Seebeck coefficients and conductivities by 2% or less, with a coefficient's size taken as at least 86 μV/K and at most 500."]}, "run_times": {"this_property": ["r²SCAN+SOC single point with band energies, 6 runs (20 atoms, 36 k-points): from 34 s (bands at 48 k-points) to 3.0 min (bands at 200 k-points) on 16 vCPUs, summing to 11 min.", "BoltzTraP2, band interpolation and Boltzmann transport, 3 runs (20 atoms, 20 bands): from 23 s to 34 s (both of those: 899 irreducible k-points) on 4 vCPUs (AMD EPYC), summing to 89 s.", "BoltzTraP2, band interpolation and search for valleys (20 atoms, 20 bands, 305 irreducible k-points): 3 s on 4 vCPUs (AMD EPYC).", "Together these used 3.1 vCPU-hours."]}}